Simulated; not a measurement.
{"formula": "SrCuSb", "space_group": "P6_3/mmc", "property": "point defect", "of": {"defect": "C on Sb's site"}, "method": {"name": "r²SCAN+rVV10 supercell at one k-point, searched from several starting structures in PBEsol, corrected for its size, and set against HSE06's band edges", "program": "VASP 6.6.1, with our DFT code for the band edges and the permittivity, and pydefect 0.10.1 for the correction", "known_error": "Twenty-four acceptors' levels were 0.26 eV from measured ones on average, and mostly too deep; formation energies were 0.5 eV off for Schottky and Frenkel pairs, nearly all in halides, and a like calculation of neutral oxygen vacancies was 0.8 eV off; those tests had no host whose gap r²SCAN closes."}, "caution": "Some of these results are doubtful; see the notes after them.", "structure": {"cell": {"a": 4.494, "c": 8.806}, "sites": [["Sr", "2a", 0, 0, 0], ["Cu", "2c", "1/3", "2/3", 0.25], ["Sb", "2d", "1/3", "2/3", 0.75]], "relaxed_in": "r²SCAN+rVV10", "starting_structure": "a calculated one from the Materials Project"}, "values": {"host_band_gap_eV": 0.4, "stable_charges": [0, -1], "transition_levels": [{"charges": "0/-1", "above_valence_band_eV": 0.01, "below_conduction_band_eV": 0.4, "kind": "shallow acceptor"}], "formation_energy_with_fermi_level_at_valence_band_top_eV": {"0": 3.07, "-1": 3.08}, "formation_energy_with_fermi_level_in_mid_gap_eV": 2.88, "growth_for_these_energies": {"favours_the_defect": "most", "chemical_potentials_from_elements_at_0_K_eV": {"C": 0.0, "Sb": -1.14}, "in_equilibrium_with": ["elemental C", "elemental Cu", "solid Sr₄Sb₃ from OQMD"]}}, "ground_state": {"method": "r²SCAN+rVV10", "program": "our DFT code", "energy_above_hull_meV_per_atom": 0, "magnetic_order": "none"}, "notes_on_the_results": {"notes": ["Charges from +1 to −1 were calculated, in a supercell of 48 atoms whose images lie 11.8 Å apart. There, at one mean-value k-point, away from Γ, VASP relaxed eight defect structures with PBEsol, and then, with r²SCAN+rVV10, the best at each charge that the defect held. A relaxation stops, often at its first step in the second functional, once it is predicted to gain under 4 meV more in the first or 8 meV in the second, and that gain is counted. One that runs out of steps may have up to 50 meV left. The size correction (after Kumagai and Oba) uses a static permittivity of 16.2 to 18.4 by axis. That permittivity may not be converged.", "Aligned by the mean electrostatic potential, HSE06's valence-band top lies 0.24 eV below r²SCAN+rVV10's, and its conduction-band bottom 0.13 eV above r²SCAN+rVV10's, whose gap is 0.04 eV with the supercell's settings. Since its bands meet or nearly do, r²SCAN+rVV10's edges needn't be the same states as HSE06's, so whatever rests on them is rough. Spin–orbit coupling is left out, and may narrow that gap by up to a few tenths of an eV. Unless it is said below, a deep level stays put while those edges move, so its depth changes by that edge's shift.", "The level (0/−1) is shallow: no deeper state of its hole was found by a search that began in PBEsol, and a hydrogen-like model with a calculated band mass of 0.18 free-electron masses binds it by under 0.01 eV.", "At a charge of −1, it has 3 Cu at 1.95 Å and 6 Sr at 3.27 to 3.35 Å, where Sb had 3 Cu at 2.59 Å and 6 Sr at 3.40 Å.", "With so narrow a gap in r²SCAN the bands are far from parabolic, so the band mass is rough, and so is a shallow level's depth. Only the nearest neighbours are listed, so longer bonds may be left out.", "The remaining notes are on the crystal's structure and ground state.", "In r²SCAN+rVV10, a gap as narrow as this crystal's is often half the real one, or less.", "Spin–orbit coupling takes the ground state's density of states at the Fermi level from 0.00 to 0.09 per eV per atom."]}, "run_times": {"this_property": ["Our DFT code, r²SCAN single point, 2 runs (6 atoms): 6 s (75 k-points) and 8 s (405 k-points) on 4 vCPUs (AMD EPYC).", "Our DFT code, r²SCAN single point with band energies, 4 runs (6 atoms, 196 k-points): from 8 s (bands at 12 k-points) to 12 s (bands at 77 k-points) on 4 vCPUs (AMD EPYC), summing to 36 s.", "Our DFT code, HSE06 single point with band energies, 2 runs (6 atoms, 108 k-points): 23 s (bands at 1 k-point) and 45 s (bands at 3 k-points) on 16 vCPUs (AMD EPYC).", "Our DFT code, r²SCAN DFPT Γ-point phonons, permittivity and Born charges with their ground state (6 atoms, 405 k-points, 1,372-point k-mesh for the density and further k-points of its own for the field's response): 2.2 min on 16 vCPUs (AMD EPYC).", "pydefect, finite-size charge corrections, 7 runs: 2 to 3 s each on 4 vCPUs, summing to 16 s.", "Its runs, timed or not, include those on the perfect crystal, and any on an element, but not those behind its hull of competing phases."]}}